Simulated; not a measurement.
{"formula": "MnSiO3", "space_group": "P-1", "property": "infrared spectrum", "method": {"name": "r²SCAN+U (U = 1.7 eV on Mn), from the harmonic vibrations at Γ and the Born charges, with those charges from Berry phases, and with the electronic permittivity in HSE06", "program": "dft", "known_error": "In our tests of r²SCAN on 200 measured infrared and Raman lines of 41 crystals, half of the frequencies were within 1.6% and nine in ten within 7%, soft ones worst, but no intensity was compared with a measurement; none of those tests was on a magnet."}, "notes": ["In our tests HSE06's electronic permittivity was 5% below the measured one in MnO, and 7 to 25% below PBEsol+U's in four oxides.", "By symmetry, the optical modes are 75Ag, seen in Raman spectra alone; and 72Au, seen in infrared spectra alone.", "The magnetic order has less symmetry than the atoms, and the modes are averaged over its domains, so any splitting that it causes is left out.", "The lines are at their harmonic, transverse frequencies. Stability away from Γ wasn't calculated. Intensities are areas, averaged over directions and for a mole of the formula as it's written. A relative one has the largest as 100, and is null where symmetry forbids the line. Only the main shares of the kinetic energy are given. A line with no motion named may still stretch bonds.", "The remaining notes are on the crystal's structure and ground state.", "In our tests on oxides of divalent Mn or Ni, the gap in r²SCAN with a U was mostly too narrow, by up to 1.8 eV.", "r²SCAN+U can choose the wrong magnetic order, or give one to a crystal that really has none."], "caution": "Some of these results are doubtful; see the notes after them.", "structure": {"cell": {"a": 6.706, "b": 7.642, "c": 11.86, "alpha": 105.6, "beta": 92.3, "gamma": 94.4}, "sites": [["Mn", "2i", 0.0285, 0.1229, 0.1467], ["Mn", "2i", 0.1296, 0.316, 0.4455], ["Mn", "2i", 0.1851, 0.5089, 0.7292], ["Mn", "2i", 0.2004, 0.6986, 0.0278], ["Mn", "2i", 0.3464, 0.9657, 0.2925], ["Si", "2i", 0.1507, 0.076, 0.6538], ["Si", "2i", 0.2456, 0.2545, 0.9091], ["Si", "2i", 0.2989, 0.5486, 0.2662], ["Si", "2i", 0.3628, 0.7404, 0.5335], ["Si", "2i", 0.4967, 0.2237, 0.1226], ["O", "2i", 0.0426, 0.0441, 0.3187], ["O", "2i", 0.0587, 0.1544, 0.9587], ["O", "2i", 0.1063, 0.2515, 0.6107], ["O", "2i", 0.11, 0.4053, 0.2689], ["O", "2i", 0.1858, 0.4511, 0.9032], ["O", "2i", 0.1954, 0.5995, 0.5658], ["O", "2i", 0.2603, 0.6961, 0.1951], ["O", "2i", 0.2664, 0.7982, 0.8704], ["O", "2i", 0.2824, 0.9449, 0.5589], ["O", "2i", 0.2984, 0.1398, 0.7765], ["O", "2i", 0.339, 0.0696, 0.1435], ["O", "2i", 0.3897, 0.6762, 0.3932], ["O", "2i", 0.4196, 0.23, 0.3997], ["O", "2i", 0.4481, 0.2587, 0.9927], ["O", "2i", 0.484, 0.4265, 0.2161]], "relaxed_in": "r²SCAN+U (U = 1.7 eV on Mn)", "starting_structure": "a measured one from the Crystallography Open Database"}, "values": {"infrared_active_lines": 72, "strongest_line_cm-1": 915, "its_intensity_km_per_mol": 357, "total_intensity_km_per_mol": 3490, "highest_polar_longitudinal_frequency_cm-1": 1152, "lines": [{"frequency_cm-1": 62, "symmetry": "Ag", "relative_intensity": null, "raman_active": true, "kinetic_energy": "Mn 64%, O 26%"}, {"frequency_cm-1": 64, "symmetry": "Au", "relative_intensity": 0, "raman_active": false, "kinetic_energy": "O 45%, Mn 44%"}, {"frequency_cm-1": 77, "symmetry": "Ag", "relative_intensity": null, "raman_active": true, "kinetic_energy": "Mn 50%, O 40%"}, {"frequency_cm-1": 85, "symmetry": "Au", "relative_intensity": 2, "raman_active": false, "kinetic_energy": "Mn 70%, O 22%"}, {"frequency_cm-1": 92, "symmetry": "Ag", "relative_intensity": null, "raman_active": true, "kinetic_energy": "Mn 53%, O 33%"}, {"frequency_cm-1": 98, "symmetry": "Ag", "relative_intensity": null, "raman_active": true, "kinetic_energy": "O 46%, Mn 38%, Si 15%"}, {"frequency_cm-1": 104, "symmetry": "Au", "relative_intensity": 0, "raman_active": false, "kinetic_energy": "Mn 57%, O 32%"}, {"frequency_cm-1": 107, "symmetry": "Ag", "relative_intensity": null, "raman_active": true, "kinetic_energy": "Mn 68%, O 19%"}, {"frequency_cm-1": 113, "symmetry": "Ag", "relative_intensity": null, "raman_active": true, "kinetic_energy": "O 48%, Mn 37%"}, {"frequency_cm-1": 116, "symmetry": "Au", "relative_intensity": 3, "raman_active": false, "kinetic_energy": "Mn 74%, O 20%"}, {"frequency_cm-1": 122, "symmetry": "Au", "relative_intensity": 2, "raman_active": false, "kinetic_energy": "Mn 65%, O 25%"}, {"frequency_cm-1": 122, "symmetry": "Ag", "relative_intensity": null, "raman_active": true, "kinetic_energy": "Mn 59%, O 28%"}, {"frequency_cm-1": 126, "symmetry": "Ag", "relative_intensity": null, "raman_active": true, "kinetic_energy": "Mn 60%, O 28%"}, {"frequency_cm-1": 128, "symmetry": "Au", "relative_intensity": 3, "raman_active": false, "kinetic_energy": "Mn 67%, O 25%"}, {"frequency_cm-1": 132, "symmetry": "Au", "relative_intensity": 0, "raman_active": false, "kinetic_energy": "Mn 63%, O 30%"}, {"frequency_cm-1": 133, "symmetry": "Ag", "relative_intensity": null, "raman_active": true, "kinetic_energy": "Mn 76%, O 18%"}, {"frequency_cm-1": 138, "symmetry": "Ag", "relative_intensity": null, "raman_active": true, "kinetic_energy": "Mn 64%, O 32%"}, {"frequency_cm-1": 139, "symmetry": "Au", "relative_intensity": 2, "raman_active": false, "kinetic_energy": "Mn 63%, O 27%"}, {"frequency_cm-1": 144, "symmetry": "Ag", "relative_intensity": null, "raman_active": true, "kinetic_energy": "Mn 72%, O 20%"}, {"frequency_cm-1": 149, "symmetry": "Au", "relative_intensity": 7, "raman_active": false, "kinetic_energy": "O 46%, Mn 43%"}, {"frequency_cm-1": 150, "symmetry": "Au", "relative_intensity": 6, "raman_active": false, "kinetic_energy": "Mn 49%, O 39%"}, {"frequency_cm-1": 153, "symmetry": "Ag", "relative_intensity": null, "raman_active": true, "kinetic_energy": "O 58%, Mn 31%"}, {"frequency_cm-1": 158, "symmetry": "Ag", "relative_intensity": null, "raman_active": true, "kinetic_energy": "Mn 49%, O 38%"}, {"frequency_cm-1": 160, "symmetry": "Au", "relative_intensity": 0, "raman_active": false, "kinetic_energy": "Mn 83%"}, {"frequency_cm-1": 161, "symmetry": "Ag", "relative_intensity": null, "raman_active": true, "kinetic_energy": "Mn 44%, O 38%, Si 18%"}, {"frequency_cm-1": 167, "symmetry": "Au", "relative_intensity": 2, "raman_active": false, "kinetic_energy": "O 50%, Mn 44%"}, {"frequency_cm-1": 168, "symmetry": "Ag", "relative_intensity": null, "raman_active": true, "kinetic_energy": "Mn 49%, O 40%"}, {"frequency_cm-1": 173, "symmetry": "Ag", "relative_intensity": null, "raman_active": true, "kinetic_energy": "Mn 72%, O 20%"}, {"frequency_cm-1": 177, "symmetry": "Au", "relative_intensity": 6, "raman_active": false, "kinetic_energy": "Mn 46%, O 40%"}, {"frequency_cm-1": 179, "symmetry": "Ag", "relative_intensity": null, "raman_active": true, "kinetic_energy": "Mn 50%, O 38%"}, {"frequency_cm-1": 185, "symmetry": "Au", "relative_intensity": 3, "raman_active": false, "kinetic_energy": "Mn 50%, O 40%"}, {"frequency_cm-1": 190, "symmetry": "Au", "relative_intensity": 10, "raman_active": false, "kinetic_energy": "O 52%, Mn 33%, Si 16%"}, {"frequency_cm-1": 192, "symmetry": "Ag", "relative_intensity": null, "raman_active": true, "kinetic_energy": "O 43%, Mn 42%, Si 15%"}, {"frequency_cm-1": 196, "symmetry": "Au", "relative_intensity": 1, "raman_active": false, "kinetic_energy": "O 52%, Mn 33%"}, {"frequency_cm-1": 199, "symmetry": "Ag", "relative_intensity": null, "raman_active": true, "kinetic_energy": "Mn 58%, O 33%"}, {"frequency_cm-1": 202, "symmetry": "Ag", "relative_intensity": null, "raman_active": true, "kinetic_energy": "O 61%, Mn 29%"}, {"frequency_cm-1": 203, "symmetry": "Au", "relative_intensity": 8, "raman_active": false, "kinetic_energy": "O 56%, Mn 30%"}, {"frequency_cm-1": 210, "symmetry": "Au", "relative_intensity": 24, "raman_active": false, "kinetic_energy": "Mn 52%, O 43%"}, {"frequency_cm-1": 212, "symmetry": "Ag", "relative_intensity": null, "raman_active": true, "kinetic_energy": "O 51%, Mn 37%"}, {"frequency_cm-1": 219, "symmetry": "Ag", "relative_intensity": null, "raman_active": true, "kinetic_energy": "O 46%, Mn 42%"}, {"frequency_cm-1": 221, "symmetry": "Au", "relative_intensity": 2, "raman_active": false, "kinetic_energy": "O 48%, Mn 45%"}, {"frequency_cm-1": 223, "symmetry": "Au", "relative_intensity": 3, "raman_active": false, "kinetic_energy": "O 53%, Mn 37%"}, {"frequency_cm-1": 226, "symmetry": "Ag", "relative_intensity": null, "raman_active": true, "kinetic_energy": "O 63%, Mn 32%"}, {"frequency_cm-1": 233, "symmetry": "Ag", "relative_intensity": null, "raman_active": true, "kinetic_energy": "O 48%, Mn 35%, Si 18%"}, {"frequency_cm-1": 234, "symmetry": "Au", "relative_intensity": 7, "raman_active": false, "kinetic_energy": "O 74%, Mn 19%"}, {"frequency_cm-1": 237, "symmetry": "Au", "relative_intensity": 8, "raman_active": false, "kinetic_energy": "O 57%, Mn 35%"}, {"frequency_cm-1": 238, "symmetry": "Ag", "relative_intensity": null, "raman_active": true, "kinetic_energy": "O 66%, Mn 24%"}, {"frequency_cm-1": 242, "symmetry": "Au", "relative_intensity": 5, "raman_active": false, "kinetic_energy": "O 62%, Mn 30%"}, {"frequency_cm-1": 247, "symmetry": "Ag", "relative_intensity": null, "raman_active": true, "kinetic_energy": "O 72%, Mn 17%"}, {"frequency_cm-1": 252, "symmetry": "Ag", "relative_intensity": null, "raman_active": true, "kinetic_energy": "O 67%, Mn 26%"}, {"frequency_cm-1": 256, "symmetry": "Ag", "relative_intensity": null, "raman_active": true, "kinetic_energy": "O 68%, Mn 19%"}, {"frequency_cm-1": 258, "symmetry": "Au", "relative_intensity": 2, "raman_active": false, "kinetic_energy": "O 73%, Mn 16%"}, {"frequency_cm-1": 264, "symmetry": "Au", "relative_intensity": 3, "raman_active": false, "kinetic_energy": "O 69%, Mn 16%"}, {"frequency_cm-1": 266, "symmetry": "Ag", "relative_intensity": null, "raman_active": true, "kinetic_energy": "O 68%, Mn 23%"}, {"frequency_cm-1": 270, "symmetry": "Ag", "relative_intensity": null, "raman_active": true, "kinetic_energy": "O 72%, Mn 18%"}, {"frequency_cm-1": 272, "symmetry": "Au", "relative_intensity": 22, "raman_active": false, "kinetic_energy": "O 66%, Mn 29%"}, {"frequency_cm-1": 276, "symmetry": "Ag", "relative_intensity": null, "raman_active": true, "kinetic_energy": "O 72%, Mn 17%"}, {"frequency_cm-1": 285, "symmetry": "Au", "relative_intensity": 2, "raman_active": false, "kinetic_energy": "O 67%, Mn 19%"}, {"frequency_cm-1": 292, "symmetry": "Au", "relative_intensity": 2, "raman_active": false, "kinetic_energy": "O 71%, Mn 20%"}, {"frequency_cm-1": 295, "symmetry": "Ag", "relative_intensity": null, "raman_active": true, "kinetic_energy": "O 62%, Mn 24%"}, {"frequency_cm-1": 299, "symmetry": "Au", "relative_intensity": 6, "raman_active": false, "kinetic_energy": "O 72%, Mn 18%"}, {"frequency_cm-1": 304, "symmetry": "Au", "relative_intensity": 1, "raman_active": false, "kinetic_energy": "O 76%"}, {"frequency_cm-1": 311, "symmetry": "Ag", "relative_intensity": null, "raman_active": true, "kinetic_energy": "O 80%"}, {"frequency_cm-1": 317, "symmetry": "Au", "relative_intensity": 7, "raman_active": false, "kinetic_energy": "O 64%, Mn 19%, Si 17%"}, {"frequency_cm-1": 320, "symmetry": "Ag", "relative_intensity": null, "raman_active": true, "kinetic_energy": "O 86%"}, {"frequency_cm-1": 323, "symmetry": "Ag", "relative_intensity": null, "raman_active": true, "kinetic_energy": "O 78%, Si 15%"}, {"frequency_cm-1": 328, "symmetry": "Ag", "relative_intensity": null, "raman_active": true, "kinetic_energy": "O 76%"}, {"frequency_cm-1": 329, "symmetry": "Au", "relative_intensity": 2, "raman_active": false, "kinetic_energy": "O 75%"}, {"frequency_cm-1": 341, "symmetry": "Au", "relative_intensity": 1, "raman_active": false, "kinetic_energy": "O 85%"}, {"frequency_cm-1": 347, "symmetry": "Ag", "relative_intensity": null, "raman_active": true, "kinetic_energy": "O 76%"}, {"frequency_cm-1": 349, "symmetry": "Au", "relative_intensity": 1, "raman_active": false, "kinetic_energy": "O 79%"}, {"frequency_cm-1": 356, "symmetry": "Ag", "relative_intensity": null, "raman_active": true, "kinetic_energy": "O 79%"}, {"frequency_cm-1": 359, "symmetry": "Au", "relative_intensity": 1, "raman_active": false, "kinetic_energy": "O 75%, Si 20%"}, {"frequency_cm-1": 365, "symmetry": "Au", "relative_intensity": 0, "raman_active": false, "kinetic_energy": "O 83%"}, {"frequency_cm-1": 370, "symmetry": "Ag", "relative_intensity": null, "raman_active": true, "kinetic_energy": "O 75%, Si 17%"}, {"frequency_cm-1": 377, "symmetry": "Au", "relative_intensity": 0, "raman_active": false, "kinetic_energy": "O 73%, Si 23%"}, {"frequency_cm-1": 381, "symmetry": "Ag", "relative_intensity": null, "raman_active": true, "kinetic_energy": "O 79%, Si 18%"}, {"frequency_cm-1": 386, "symmetry": "Au", "relative_intensity": 28, "raman_active": false, "kinetic_energy": "O 73%, Si 21%"}, {"frequency_cm-1": 395, "symmetry": "Ag", "relative_intensity": null, "raman_active": true, "kinetic_energy": "O 67%, Si 27%"}, {"frequency_cm-1": 403, "symmetry": "Ag", "relative_intensity": null, "raman_active": true, "kinetic_energy": "O 86%"}, {"frequency_cm-1": 408, "symmetry": "Au", "relative_intensity": 3, "raman_active": false, "kinetic_energy": "O 85%"}, {"frequency_cm-1": 414, "symmetry": "Ag", "relative_intensity": null, "raman_active": true, "kinetic_energy": "O 70%, Si 26%"}, {"frequency_cm-1": 418, "symmetry": "Au", "relative_intensity": 0, "raman_active": false, "kinetic_energy": "O 72%, Si 25%"}, {"frequency_cm-1": 428, "symmetry": "Au", "relative_intensity": 7, "raman_active": false, "kinetic_energy": "O 72%, Si 25%"}, {"frequency_cm-1": 429, "symmetry": "Ag", "relative_intensity": null, "raman_active": true, "kinetic_energy": "O 75%, Si 21%"}, {"frequency_cm-1": 447, "symmetry": "Au", "relative_intensity": 40, "raman_active": false, "kinetic_energy": "O 76%, Si 21%"}, {"frequency_cm-1": 452, "symmetry": "Au", "relative_intensity": 40, "raman_active": false, "kinetic_energy": "O 74%, Si 24%"}, {"frequency_cm-1": 452, "symmetry": "Ag", "relative_intensity": null, "raman_active": true, "kinetic_energy": "O 75%, Si 22%"}, {"frequency_cm-1": 463, "symmetry": "Au", "relative_intensity": 14, "raman_active": false, "kinetic_energy": "O 84%"}, {"frequency_cm-1": 463, "symmetry": "Ag", "relative_intensity": null, "raman_active": true, "kinetic_energy": "O 71%, Si 25%"}, {"frequency_cm-1": 466, "symmetry": "Ag", "relative_intensity": null, "raman_active": true, "kinetic_energy": "O 77%, Si 21%"}, {"frequency_cm-1": 473, "symmetry": "Ag", "relative_intensity": null, "raman_active": true, "kinetic_energy": "O 75%, Si 20%"}, {"frequency_cm-1": 475, "symmetry": "Au", "relative_intensity": 17, "raman_active": false, "kinetic_energy": "O 70%, Si 29%"}, {"frequency_cm-1": 480, "symmetry": "Au", "relative_intensity": 7, "raman_active": false, "kinetic_energy": "O 77%, Si 19%"}, {"frequency_cm-1": 488, "symmetry": "Au", "relative_intensity": 16, "raman_active": false, "kinetic_energy": "O 80%, Si 17%"}, {"frequency_cm-1": 488, "symmetry": "Ag", "relative_intensity": null, "raman_active": true, "kinetic_energy": "O 86%"}, {"frequency_cm-1": 494, "symmetry": "Au", "relative_intensity": 8, "raman_active": false, "kinetic_energy": "O 85%"}, {"frequency_cm-1": 499, "symmetry": "Ag", "relative_intensity": null, "raman_active": true, "kinetic_energy": "O 73%, Si 22%"}, {"frequency_cm-1": 503, "symmetry": "Ag", "relative_intensity": null, "raman_active": true, "kinetic_energy": "O 79%, Si 19%"}, {"frequency_cm-1": 507, "symmetry": "Ag", "relative_intensity": null, "raman_active": true, "kinetic_energy": "O 71%, Si 25%"}, {"frequency_cm-1": 508, "symmetry": "Au", "relative_intensity": 4, "raman_active": false, "kinetic_energy": "O 69%, Si 26%"}, {"frequency_cm-1": 523, "symmetry": "Au", "relative_intensity": 3, "raman_active": false, "kinetic_energy": "O 75%, Si 22%"}, {"frequency_cm-1": 536, "symmetry": "Ag", "relative_intensity": null, "raman_active": true, "kinetic_energy": "O 76%, Si 21%"}, {"frequency_cm-1": 547, "symmetry": "Ag", "relative_intensity": null, "raman_active": true, "kinetic_energy": "O 78%, Si 18%"}, {"frequency_cm-1": 548, "symmetry": "Au", "relative_intensity": 8, "raman_active": false, "kinetic_energy": "O 75%, Si 19%"}, {"frequency_cm-1": 564, "symmetry": "Ag", "relative_intensity": null, "raman_active": true, "kinetic_energy": "O 72%, Si 25%"}, {"frequency_cm-1": 568, "symmetry": "Au", "relative_intensity": 8, "raman_active": false, "kinetic_energy": "O 75%, Si 23%"}, {"frequency_cm-1": 651, "symmetry": "Au", "relative_intensity": 1, "raman_active": false, "kinetic_energy": "O 52%, Si 47%"}, {"frequency_cm-1": 657, "symmetry": "Au", "relative_intensity": 17, "raman_active": false, "kinetic_energy": "O 69%, Si 30%"}, {"frequency_cm-1": 657, "symmetry": "Ag", "relative_intensity": null, "raman_active": true, "kinetic_energy": "O 66%, Si 34%"}, {"frequency_cm-1": 665, "symmetry": "Ag", "relative_intensity": null, "raman_active": true, "kinetic_energy": "O 61%, Si 38%"}, {"frequency_cm-1": 680, "symmetry": "Ag", "relative_intensity": null, "raman_active": true, "kinetic_energy": "O 59%, Si 40%"}, {"frequency_cm-1": 689, "symmetry": "Au", "relative_intensity": 1, "raman_active": false, "kinetic_energy": "O 63%, Si 36%"}, {"frequency_cm-1": 718, "symmetry": "Au", "relative_intensity": 4, "raman_active": false, "kinetic_energy": "Si 72%, O 28%", "motion": "stretches Si–O"}, {"frequency_cm-1": 727, "symmetry": "Ag", "relative_intensity": null, "raman_active": true, "kinetic_energy": "Si 73%, O 27%", "motion": "stretches Si–O"}, {"frequency_cm-1": 729, "symmetry": "Au", "relative_intensity": 3, "raman_active": false, "kinetic_energy": "Si 74%, O 26%", "motion": "stretches Si–O"}, {"frequency_cm-1": 743, "symmetry": "Ag", "relative_intensity": null, "raman_active": true, "kinetic_energy": "Si 69%, O 31%", "motion": "stretches Si–O"}, {"frequency_cm-1": 865, "symmetry": "Au", "relative_intensity": 24, "raman_active": false, "kinetic_energy": "O 74%, Si 26%", "motion": "stretches Si–O"}, {"frequency_cm-1": 869, "symmetry": "Ag", "relative_intensity": null, "raman_active": true, "kinetic_energy": "O 74%, Si 26%", "motion": "stretches Si–O"}, {"frequency_cm-1": 880, "symmetry": "Au", "relative_intensity": 57, "raman_active": false, "kinetic_energy": "O 69%, Si 31%", "motion": "stretches Si–O"}, {"frequency_cm-1": 884, "symmetry": "Ag", "relative_intensity": null, "raman_active": true, "kinetic_energy": "O 70%, Si 30%", "motion": "stretches Si–O"}, {"frequency_cm-1": 905, "symmetry": "Ag", "relative_intensity": null, "raman_active": true, "kinetic_energy": "O 64%, Si 36%", "motion": "stretches Si–O"}, {"frequency_cm-1": 907, "symmetry": "Au", "relative_intensity": 8, "raman_active": false, "kinetic_energy": "O 63%, Si 37%", "motion": "stretches Si–O"}, {"frequency_cm-1": 915, "symmetry": "Au", "relative_intensity": 100, "raman_active": false, "kinetic_energy": "O 64%, Si 36%", "motion": "stretches Si–O"}, {"frequency_cm-1": 926, "symmetry": "Ag", "relative_intensity": null, "raman_active": true, "kinetic_energy": "O 65%, Si 35%", "motion": "stretches Si–O"}, {"frequency_cm-1": 940, "symmetry": "Au", "relative_intensity": 61, "raman_active": false, "kinetic_energy": "O 69%, Si 31%", "motion": "stretches Si–O"}, {"frequency_cm-1": 950, "symmetry": "Ag", "relative_intensity": null, "raman_active": true, "kinetic_energy": "O 72%, Si 28%", "motion": "stretches Si–O"}, {"frequency_cm-1": 952, "symmetry": "Au", "relative_intensity": 95, "raman_active": false, "kinetic_energy": "O 72%, Si 28%", "motion": "stretches Si–O"}, {"frequency_cm-1": 969, "symmetry": "Au", "relative_intensity": 15, "raman_active": false, "kinetic_energy": "O 65%, Si 35%", "motion": "stretches Si–O"}, {"frequency_cm-1": 970, "symmetry": "Ag", "relative_intensity": null, "raman_active": true, "kinetic_energy": "O 66%, Si 34%", "motion": "stretches Si–O"}, {"frequency_cm-1": 975, "symmetry": "Ag", "relative_intensity": null, "raman_active": true, "kinetic_energy": "O 64%, Si 36%", "motion": "stretches Si–O"}, {"frequency_cm-1": 976, "symmetry": "Au", "relative_intensity": 7, "raman_active": false, "kinetic_energy": "O 63%, Si 37%", "motion": "stretches Si–O"}, {"frequency_cm-1": 983, "symmetry": "Ag", "relative_intensity": null, "raman_active": true, "kinetic_energy": "O 65%, Si 35%", "motion": "stretches Si–O"}, {"frequency_cm-1": 988, "symmetry": "Ag", "relative_intensity": null, "raman_active": true, "kinetic_energy": "O 61%, Si 38%", "motion": "stretches Si–O"}, {"frequency_cm-1": 994, "symmetry": "Au", "relative_intensity": 47, "raman_active": false, "kinetic_energy": "O 64%, Si 36%", "motion": "stretches Si–O"}, {"frequency_cm-1": 997, "symmetry": "Ag", "relative_intensity": null, "raman_active": true, "kinetic_energy": "O 58%, Si 42%", "motion": "stretches Si–O"}, {"frequency_cm-1": 1002, "symmetry": "Au", "relative_intensity": 18, "raman_active": false, "kinetic_energy": "O 74%, Si 25%", "motion": "stretches Si–O"}, {"frequency_cm-1": 1009, "symmetry": "Au", "relative_intensity": 23, "raman_active": false, "kinetic_energy": "O 60%, Si 40%", "motion": "stretches Si–O"}, {"frequency_cm-1": 1014, "symmetry": "Ag", "relative_intensity": null, "raman_active": true, "kinetic_energy": "O 66%, Si 34%", "motion": "stretches Si–O"}, {"frequency_cm-1": 1022, "symmetry": "Ag", "relative_intensity": null, "raman_active": true, "kinetic_energy": "O 73%, Si 27%", "motion": "stretches Si–O"}, {"frequency_cm-1": 1034, "symmetry": "Ag", "relative_intensity": null, "raman_active": true, "kinetic_energy": "O 73%, Si 27%", "motion": "stretches Si–O"}, {"frequency_cm-1": 1037, "symmetry": "Au", "relative_intensity": 7, "raman_active": false, "kinetic_energy": "O 72%, Si 28%", "motion": "stretches Si–O"}, {"frequency_cm-1": 1041, "symmetry": "Au", "relative_intensity": 85, "raman_active": false, "kinetic_energy": "O 63%, Si 37%", "motion": "stretches Si–O"}, {"frequency_cm-1": 1050, "symmetry": "Ag", "relative_intensity": null, "raman_active": true, "kinetic_energy": "O 78%, Si 22%", "motion": "stretches Si–O"}, {"frequency_cm-1": 1059, "symmetry": "Au", "relative_intensity": 18, "raman_active": false, "kinetic_energy": "O 79%, Si 21%", "motion": "stretches Si–O"}, {"frequency_cm-1": 1124, "symmetry": "Ag", "relative_intensity": null, "raman_active": true, "kinetic_energy": "O 82%, Si 18%", "motion": "stretches Si–O"}, {"frequency_cm-1": 1130, "symmetry": "Au", "relative_intensity": 23, "raman_active": false, "kinetic_energy": "O 81%, Si 19%", "motion": "stretches Si–O"}]}, "ground_state": {"method": "r²SCAN+U", "program": "dft", "energy_above_hull_meV_per_atom": 0, "magnetic_order": "ferrimagnetic", "kind_of_order_is_decided_in_this_method": false}, "notes_on_the_results": {"notes": ["The second strongest line, at 952 cm⁻¹, is 95% as strong as the strongest, so a small error could make them change places.", "The Born charges, as means over directions and each element's atoms, are 2.37 for Mn, 3.25 for Si and −1.87 for O.", "The remaining notes are on the crystal's structure and ground state.", "The magnetic order is undecided, since the lowest states are too close to rank with confidence.", "The gap depends on the order: in r²SCAN+U and on the same k-points, another state, with opposed spins and no net moment, has a gap that is 0.08 eV wider."]}, "run_times": {"this_property": ["r²SCAN+U finite-difference Γ-point phonons with their ground state (50 atoms, 18 k-points, spin-polarised): 3.4 h on 16 vCPUs (AMD EPYC).", "r²SCAN+U single point with Berry-phase polarisation, 301 runs (50 atoms, 24 k-points, spin-polarised): 2.9 to 6.1 min each on 16 vCPUs (AMD EPYC), summing to 24 h.", "HSE06 single point (50 atoms, 6 k-points, spin-polarised): 78 s on 16 vCPUs (AMD EPYC).", "HSE06 DFPT permittivity and Born charges with their ground state (50 atoms, 6 k-points, spin-polarised): 21 min on 32 vCPUs (AMD EPYC).", "Together these used 450 vCPU-hours."]}}